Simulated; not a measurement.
{"formula": "BaSn2S5", "space_group": "Pccn", "property": "relaxed structure and ground state", "method": {"name": "vdW-DF2", "program": "VASP 6.6.1", "in_general": "The crystal is relaxed with density functional theory in VASP, a plane-wave PAW code, using vdW-DF2, a nonlocal van der Waals functional, with spin. DFT starts from a learned potential's guess (PET-MAD or PET-OMat) where that lies near the starting structure, and from the starting structure too where the guess goes far. A few collinear magnetic orders are tried wherever a moment survives, and the relaxation keeps the starting symmetry unless such an order lowers it. All this is at 0 K, for perfectly ordered crystals, without zero-point energy, spin–orbit coupling or a Hubbard U. VASP gives the energies, forces and stresses, and our own optimiser moves the atoms and the cell, with the stress corrected for the finite cutoff."}, "values": {"volume_Å3_per_atom": 28.23, "density_g_per_cm3": 3.93, "formation_energy_eV_per_atom": -0.923, "band_gap_eV": 1.08, "least_direct_gap_eV": 1.15, "magnetic_order": "none"}, "structure": {"cell": {"a": 6.93, "b": 11.1, "c": 11.743}, "sites": [["Ba", "4c", 0.25, 0.25, 0.2015], ["Sn", "8e", 0.247, 0.56, 0.4732], ["S", "4d", 0.25, 0.75, 0.3448], ["S", "8e", 0.052, 0.5268, 0.6506], ["S", "8e", 0.0748, 0.1354, 0.439]], "relaxed_in": "vdW-DF2", "starting_structure": "a measured one from the Crystallography Open Database", "before_relaxation": {"space_group": "Pccn", "cell": {"a": 6.674, "b": 10.607, "c": 11.394}, "sites": [["Ba", "4c", 0.25, 0.25, 0.198], ["Sn", "8e", 0.2465, 0.5596, 0.4728], ["S", "4d", 0.25, 0.75, 0.3455], ["S", "8e", 0.0501, 0.5292, 0.6492], ["S", "8e", 0.0702, 0.1349, 0.4349]]}}, "measured": ["Measured at an unlisted temperature: a = 6.674 Å, b = 10.607 Å and c = 11.394 Å (Luo et al., Inorganic Chemistry, 2012; COD 4331672). The relaxed volume is 12.0% larger. In the measured cell, the relaxed fractional coordinates put every atom within 0.06 Å of its measured place."], "notes_on_the_results": {"notes": ["Relaxed BaSn₂S₅: space group Pccn, 32 atoms in the primitive cell, 28.23 Å³ per atom, 3.93 g/cm³", "Neighbours: Ba has 10 S at 3.30 to 3.68 Å. Sn has 5 S at 2.51 to 2.71 Å [SnS₅ trigonal bipyramid]. S1 has 2 Sn at 2.59 Å (109° apart) and 2 Ba at 3.51 Å. S2 has 2 Sn at 2.51 and 2.71 Å (91° apart) and 2 Ba at 3.42 and 3.68 Å. S3 has 2 Sn at 2.53 and 2.63 Å (95° apart) and 2 Ba at 3.30 and 3.55 Å. The shortest Sn–Sn distance is 3.73 Å.", "Formation energy: −0.923 eV per atom, from bcc Ba (space group Im-3m), grey Sn (space group Fd-3m) and orthorhombic S₈ (space group Fddd).", "Magnetism: no moments survive from a start with parallel spins.", "Band gap (vdW-DF2): 1.08 eV, indirect, from a point near k = (0.03, 0.06, 0.42) to Γ. At their nearest, the two edges' k-points lie 0.23 Å⁻¹ apart. The least direct gap is 1.15 eV, at Γ. Here k is in the reciprocal axes of the conventional cell."]}, "run_times": {"this_calculation": ["The learned potential PET-MAD, first guess at the structure, which DFT may not use (32 atoms): 12 s on 4 vCPUs (AMD EPYC).", "VASP, vdW-DF2 single point, 2 runs (32 atoms): 2.8 min (8 k-points, spin-polarised, light settings) and 4.4 min (24 k-points) on 32 vCPUs.", "The learned potential PET-OMat, finite-difference Hessian to precondition DFT's relaxation (32 atoms): 20 s on 4 vCPUs (AMD EPYC).", "VASP, vdW-DF2 relaxation (32 atoms, 8 k-points, 4 steps): 7.4 min on 32 vCPUs (AMD EPYC).", "VASP, vdW-DF2 single point with band energies (32 atoms, 12 k-points, bands at 65 k-points): 23 min on 32 vCPUs (AMD EPYC).", "Together these used 20 vCPU-hours."]}}